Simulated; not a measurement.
{"formula": "MnZrF6·5H2O", "space_group": "C2", "property": "piezoelectric response", "method": {"name": "r²SCAN+U+rVV10 (U = 1.7 eV on Mn), from the Berry phases and stresses of strained cells, the Born charges and the vibrations at Γ, at 0 K, with those charges from Berry phases, and with the electronic permittivity in HSE06, in its magnetic order", "program": "dft", "known_error": "In our tests of r²SCAN on three crystals like wurtzite, d₃₃ was 2 to 20% from the measured one, and a soft crystal's coefficients, or those whose electrons' and atoms' parts largely cancel, can be much further off; none of those tests was on a magnet."}, "notes": ["Perturbation theory here doesn't take r²SCAN with spin, so the electronic permittivity, on which k² and g rest in part, is HSE06's. In our tests HSE06's electronic permittivity was 5% below the measured one in MnO, and 7 to 25% below PBEsol+U's in four oxides. The H nuclei's zero-point motion is left out, and can change the response greatly where a hydrogen bond is short or a group of atoms turns easily.", "The coefficients are the independent ones of one domain, in Voigt's notation, with x along a and y in the plane of a and b. e is for a held strain, and d for a free crystal. Both change sign in the inverted crystal.", "The remaining notes are on the crystal's structure and ground state.", "In our tests on five chlorides and bromides, the gap in r²SCAN with a U was up to 1.5 eV too narrow. We have tested no fluoride, whose gap may be several eV too narrow.", "r²SCAN+U+rVV10 can choose the wrong magnetic order, or give one to a crystal that really has none."], "caution": "Some of these results are doubtful; see the notes after them.", "values": {"largest_longitudinal_e_C_per_m2": 0.14, "largest_longitudinal_d_pC_per_N": null, "largest_shear_d_pC_per_N": null, "size_of_hydrostatic_d_pC_per_N": null, "largest_longitudinal_g_mV_m_per_N": null, "largest_thickness_coupling_k2_percent": null, "largest_shear_thickness_coupling_k2_percent": null, "largest_clamped_film_e31f_C_per_m2": null, "largest_harvesting_figure_GPa": null, "e_C_per_m2": {"e14": 0.09, "e16": 0.05, "e21": -0.04, "e22": -0.03, "e23": -0.1, "e25": -0.08, "e34": -0.11, "e36": -0.09}, "d_pC_per_N": null, "elastic_constants_GPa": {"C11": 86.1, "C12": 26.0, "C13": 23.6, "C22": 115, "C23": 23.3, "C33": 52.6, "C44": 9.5, "C55": 9.9, "C66": 11.8, "C15": -1.9, "C25": 0.9, "C35": 0.2, "C46": 0.4}}, "structure": {"cell": {"a": 15.563, "b": 7.482, "c": 8.67, "beta": 122.87}, "sites": [["Mn", "4c", 0.2284, 0.0005, 0.771], ["Zr", "2a", 0, 0.2499, 0], ["Zr", "2a", 0, 0.7515, 0], ["O", "4c", 0.1226, 0.488, 0.503], ["O", "4c", 0.1286, 0.7693, 0.7163], ["O", "4c", 0.128, 0.2261, 0.7118], ["O", "4c", 0.2061, 0.9988, 0.5087], ["O", "4c", 0.2449, 0.5004, 0.9465], ["H", "4c", 0.0659, 0.2133, 0.7157], ["H", "4c", 0.0675, 0.7906, 0.7211], ["H", "4c", 0.076, 0.4896, 0.3689], ["H", "4c", 0.1145, 0.3109, 0.6128], ["H", "4c", 0.1143, 0.6031, 0.5467], ["H", "4c", 0.1407, 0.9762, 0.3959], ["H", "4c", 0.1694, 0.6789, 0.812], ["H", "4c", 0.1943, 0.0018, 0.0613], ["H", "4c", 0.2064, 0.3931, 0.8783], ["H", "4c", 0.239, 0.4908, 0.515], ["F", "4c", 0.0097, 0.5014, 0.1435], ["F", "4c", 0.0203, 0.1839, 0.2437], ["F", "4c", 0.0248, 0.8187, 0.2484], ["F", "4c", 0.0897, 1.0003, 0.0683], ["F", "4c", 0.1501, 0.6866, 0.1136], ["F", "4c", 0.1503, 0.315, 0.1129]], "relaxed_in": "r²SCAN+U+rVV10 (U = 1.7 eV on Mn)", "starting_structure": "a calculated one from the Materials Project"}, "ground_state": {"method": "r²SCAN+U+rVV10", "program": "dft", "energy_above_hull_meV_per_atom": 0, "magnetic_order": "antiferromagnetic"}, "notes_on_the_results": {"notes": ["Strain coefficients, for a free crystal, as calculated but too unsure to count: d₁₄ = 9.1, d₁₆ = 4.1, d₂₁ = −0.2, d₂₂ = 0.3, d₂₃ = −1.9, d₂₅ = −8.4, d₃₄ = −11.6 and d₃₆ = −7.0 pC/N.", "The longitudinal e is largest in size along (x, y, z) = (0.16, 0.60, 0.78), at −0.14 C/m². Of that, 0.00 comes from the electrons with the atoms held, and −0.14 from the atoms' shifts.", "The coupling k² of a plate's longitudinal thickness vibration is too unsure to count as a result, since a strain or a vibration is so soft that a small error in its stiffness would change it by more than a quarter. A shear thickness vibration's k² is too unsure to count as a result, since a small error in the forces would change it by more than a quarter.", "A clamped film's transverse coefficient e₃₁,f is too unsure to count as a result, since a small error in the forces would change it by more than a quarter.", "The strain coefficients d are too unsure to count one by one, since together they would change by more than a quarter with C₁₁, C₂₂, … C₆₆ each 1 GPa stiffer and the vibrations stiffer by their likely error. Most of that change comes from the vibrations, the lowest of which is at 52 cm⁻¹. So stiffened, the largest longitudinal d would be 2.8 pC/N, a plate's largest voltage coefficient g would be 53.4 mV m/N and the largest shear coefficient would be 8.3 pC/N. The hydrostatic coefficient is too unsure to count as a result, since a small error in the forces would change it by more than a quarter. For a field along the polar axis, in whichever sense gives the larger result, the least of the three principal strain coefficients is −3.2 pC/N.", "Without the outer atoms of its molecular groups or complex anions, the crystal is within 0.2 Å of having an inversion centre. So the effect rests on the orientation that those have here.", "Those oversensitive figures came out as follows: the longitudinal k² 0.6%, the shear k² 2.8%, e₃₁,f 0.23 C/m², e₃₁,f²/ε 1.0 GPa, the largest longitudinal d 5.4 pC/N, a plate's largest g 95.4 mV m/N, the largest shear coefficient 15.9 pC/N and the hydrostatic coefficient 1.9 pC/N.", "The lowest vibration at Γ, at 52 cm⁻¹, is too near zero to tell whether the crystal would distort.", "For comparison, the crystal was relaxed again and calculated wholly in PBEsol, with a U of 3.9 eV on Mn, without dispersion forces. Its volume there is 0.9% larger. Its gap on the k-mesh is then 4.57 eV. That gives a largest longitudinal e of 0.07 C/m² and d of 3.6 pC/N, though a small error in the forces would change that d by more than a quarter. That relaxation, and any run in PBEsol with phonons or Berry phases, count in this record's times, but not in its values."]}, "run_times": {"this_property": ["r²SCAN+U+rVV10 finite-difference Γ-point phonons with their ground state (46 atoms, 3×3×3 k-mesh, spin-polarised): 39 min on 16 vCPUs (AMD EPYC).", "r²SCAN+U+rVV10 single point with Berry-phase polarisation, 148 runs (46 atoms, spin-polarised): from 11 s (3×3×3 k-mesh) to 1.7 min (48 k-points) on 16 vCPUs, summing to 53 min.", "HSE06 single point (46 atoms, 8 k-points, spin-polarised): 88 s on 16 vCPUs (Intel Xeon).", "HSE06 DFPT permittivity and Born charges with their ground state (46 atoms, 8 k-points, further k-points of its own for the field's response, spin-polarised): 16 min on 32 vCPUs (Intel Xeon).", "PBEsol+U single point (46 atoms, 3×3×3 k-mesh, spin-polarised): 10 s on 16 vCPUs (AMD EPYC).", "PBEsol+U relaxation, 2 runs (46 atoms, spin-polarised): 44 s (120 k-points, 2 steps) and 89 s (3×3×3 k-mesh, 9 steps) on 16 vCPUs.", "PBEsol+U single point with band energies, 2 runs (46 atoms, 120 k-points, spin-polarised): 67 s (bands at 68 k-points) and 81 s (bands at 133 k-points) on 16 vCPUs (AMD EPYC).", "PBEsol+U DFPT Γ-point phonons, permittivity and Born charges with their ground state (46 atoms, 3×3×3 k-mesh, further k-points of its own for the field's response, spin-polarised): 5.0 min on 16 vCPUs (AMD EPYC).", "PBEsol+U single point with Berry-phase polarisation, 9 runs (46 atoms, 48 k-points, spin-polarised): 15 to 86 s each on 16 vCPUs, summing to 4.2 min.", "Together these used 37 vCPU-hours."]}}